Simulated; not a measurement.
{"formula": "BaAu8Zn4", "space_group": "I4/mmm", "property": "electric field gradients and quadrupole couplings", "method": {"name": "r²SCAN", "program": "dft", "known_error": "These runs use's own PAW data, which differ from the ground state's."}, "notes": ["The gradients are for atoms at rest. Vzz is the tensor's principal value of largest size. A coupling is the size of eQVzz/h, for the isotope's tabulated quadrupole moment Q (Stone, IAEA, INDC(NDS)-0833, 2021). A site's number counts its element's sites in the structure's order.", "Spin–orbit coupling is left out, which can move the gradients at and beside Au. In our tests it moved some heavy elements' by next to nothing, and Bi's in Bi₂Se₃ by over half."], "caution": "Some of these results are doubtful; see the notes after them.", "structure": {"cell": {"a": 9.356, "c": 5.415}, "sites": [["Ba", "2a", 0, 0, 0], ["Au", "8i", 0.342, 0, 0], ["Au", "8j", 0.2749, 0.5, 0], ["Zn", "8f", 0.25, 0.25, 0.25]], "relaxed_in": "r²SCAN", "starting_structure": "a calculated one from the Alexandria database"}, "values": {"sites": {"Ba": {"Vzz_1e21_V_per_m2": 0.57, "asymmetry": 0.0, "isotope": "137Ba", "quadrupole_coupling_size_MHz": 3.27, "highest_NQR_line_MHz": 1.63}, "Au1": {"Vzz_1e21_V_per_m2": 10.7, "asymmetry": 0.29, "Vzz_axis": "at right angles to c (towards a neighbouring Au)", "isotope": "197Au", "quadrupole_coupling_size_MHz": 141, "highest_NQR_line_MHz": 71.5}, "Au2": {"Vzz_1e21_V_per_m2": -8.43, "asymmetry": 0.24, "Vzz_axis": "at right angles to c", "isotope": "197Au", "quadrupole_coupling_size_MHz": 111, "highest_NQR_line_MHz": 56.3}, "Zn": {"Vzz_1e21_V_per_m2": 3.33, "asymmetry": 0.56, "isotope": "67Zn", "quadrupole_coupling_size_MHz": 9.81, "highest_NQR_line_MHz": 2.79}}}, "ground_state": {"method": "r²SCAN", "program": "dft", "energy_above_hull_meV_per_atom": 57, "magnetic_order": "none"}, "notes_on_the_results": {"notes": ["At Au1, a coarser mesh of k-points changes the gradient by 6%.", "At Au2, a coarser mesh of k-points changes the gradient by 6%.", "By Löwdin's projections in the DFT code, Au1's d orbitals hold 9.78 electrons, and dxy + dx²−y² − (dxz + dyz)/2 − dz² is +0.01, with z along the axis of Vzz; Au2's d orbitals hold 9.76 electrons, and dxy + dx²−y² − (dxz + dyz)/2 − dz² is +0.02, with z along the axis of Vzz. These counts move charge from anions to cations, so they compare only between sites with like neighbours, and to about 0.03 electron. A positive imbalance makes Vzz more positive, but uneven p orbitals, which aren't counted, often outweigh it.", "The gradient at Au1 and Au2 is less sure than the known error says. Those of linear gold(I) were 11 to 38% too small, and those of square-planar gold(III) up to 1.9 mm/s off, most of all where the measured one is near zero.", "At Ba and Zn, a coarser mesh of k-points may change the gradient by up to a quarter, or by 0.04 × 10²¹ V/m² where it is small."]}, "run_times": {"this_property": ["r²SCAN single point with electric field gradients (13 atoms, 768 k-points): 88 s on 4 vCPUs (Intel Xeon).", "r²SCAN single point with electric field gradients on a coarser k-mesh as a check (13 atoms, 360 k-points): 48 s on 4 vCPUs (Intel Xeon).", "r²SCAN single point (13 atoms, 360 k-points): 43 s on 4 vCPUs (AMD EPYC).", "Together these used 12 vCPU-minutes."]}}